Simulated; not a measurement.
{"material": "amorphous SiO₂/largely crystalline HfO₂ with an oxide layer of 75% Zr and 25% Ce", "family": "dipole layers between amorphous silica and largely crystalline hafnia", "design": {"dopant": "Ce", "codopant": "Zr", "share": 75}, "added_cations_1e14_per_cm2": {"Ce": 1.81, "Zr": 5.44}, "method": "Learned potentials made this structure. NEP89 quenched the two films, and PET-MAD relaxed them, and then, with every mass set to 25 u, melted the middle of the stack at 5000 K, held it at 3200 K for 4.5 ps, cooled it to 1400 K in 9 ps and then to 100 K, and relaxed it. r²SCAN at 500 eV (PAW, Γ point, dipole correction) then relaxed it for up to 12 steps, towards 0.12 eV/Å. Atoms tagged 0 stayed where the potentials put them, and those tagged 2 moved as one body. The undoped stacks' and crystalline oxides' values were calculated beforehand in the DFT code, with the same PAW files. A threshold shift is the vacuum step of a blank, which is the same stack with a layer of HfO₂, less this stack's.", "check_against_measurements": "This method missed its check: for six elements, differences between mean shifts were 0.32 V off, where 0.25 was allowed and predicting no change gives 0.44. That supports a large change's direction, and not its size. The other quantities are unchecked. No measured shift was compared for Ce. No measured shift was compared for Zr.", "limits": "There is no silicon channel, gate metal or fixed charge, and the layer was put at the interface by hand. The potentials have no explicit long-range electrostatics. PET-MAD's energies favour large dipoles more than r²SCAN's do, so it probably exaggerates differences between layers. The slab's free faces can set its gap. The melt's height is fixed by an assumed volume for each oxide, which the added thickness mostly repeats.", "note": "This is one small glass. Its step scatters from glass to glass by 0.6 to 1.2 V, depending on the layer, so only the mean of many is a prediction. A state's shares are as the DFT code divides it among the atoms, and another division would give other shares.", "zero_of_the_shifts": "The blank only adds HfO₂ to HfO₂, which should shift nothing, yet its vacuum step lies 0.26 ± 0.05 V from that of the stack with no layer, for an unknown cause. So the zero of these shifts is unsure by about that much, and those from the blank were mostly more negative than the measured ones.", "threshold_shift_of_all_cells_V": {"mean": -0.289, "standard_error": 0.06, "cells": 124, "mean_from_the_stack_with_no_layer": -0.02}, "r2SCAN": {"vacuum_step_hafnia_less_silica_eV": -0.669, "slab_gap_eV": 1.633, "highest_filled_state_shares": {"O": 0.95, "Si": 0.0, "Hf": 0.05, "Zr": 0.0, "Ce": 0.0}, "lowest_empty_state_shares": {"O": 0.04, "Si": 0.0, "Hf": 0.0, "Zr": 0.0, "Ce": 0.96}, "threshold_shift_V": -0.299, "largest_force_left_eV_per_angstrom": 0.073, "dopants": {"Ce": {"effective_coordination_number": 4.29, "oxygen_bond_angstrom": 2.212, "share_of_its_oxygens_on_Si": 0.0, "share_of_its_oxygens_on_Hf": 0.67}, "Zr": {"effective_coordination_number": 5.23, "oxygen_bond_angstrom": 2.072, "share_of_its_oxygens_on_Si": 0.42, "share_of_its_oxygens_on_Hf": 0.42}}, "Si_O_Si_bridges": 42, "oxygens_on_one_Si": 12, "O_O_bonds": 0}, "structure_from_the_learned_potentials": {"cell_angstrom": [10.5, 10.5, 30.0], "elements": "O O O Si O O Si O O Si Si Si O O Si Si O Si O Si O Si Si Si O O Si O Si O O O Si Si O O Si O O Si O O Si O O O O O O O O O O Si O Si Si O O Si O O O O O O O O Si O O O O Hf Hf O O O O O O O O Hf Hf O O Hf O O O Hf O O O O Hf Hf O O O O Hf O Hf O O O Hf O Hf Hf O O O O O Hf Hf Hf O O O Hf Hf O O Hf O Hf O O O Hf O Hf O O O O Hf O Hf O O O O Zr Zr O O O O O O O O Ce O O O O Zr Zr O Zr Ce Zr", "tags": "011011110011110001000010000011011101011110111101000011001110011110001010212112212221211212111111112222111222212212111221122122111222221121122211111111111111111111111111", "positions_angstrom": [[9.99, 1.163, 5.662], [6.638, 1.199, 11.223], [4.112, 4.097, 12.84], [6.334, 0.602, 7.451], [10.256, 8.385, 9.641], [5.47, 5.324, 17.154], [4.196, 4.387, 16.91], [10.469, 8.951, 12.36], [8.33, 4.993, 8.154], [7.31, 4.896, 9.418], [10.317, 1.912, 9.603], [4.914, 8.338, 10.278], [8.591, 9.942, 10.988], [0.13, 3.149, 10.608], [10.016, 8.405, 8.042], [2.273, 7.023, 7.272], [2.165, 5.665, 6.373], [7.066, 7.142, 11.436], [5.89, 4.426, 8.738], [10.462, 2.546, 6.451], [2.137, 4.033, 8.443], [7.879, 7.685, 6.228], [2.662, 3.648, 12.086], [8.198, 4.75, 6.537], [9.816, 9.944, 7.541], [5.176, 10.099, 6.899], [4.969, 8.501, 7.121], [7.59, 0.715, 6.433], [6.429, 1.081, 12.832], [6.77, 6.208, 10.155], [8.616, 7.689, 7.666], [5.967, 2.457, 13.549], [9.909, 4.586, 10.903], [9.565, 8.628, 11.073], [2.608, 6.528, 8.796], [6.355, 6.688, 12.813], [9.007, 10.452, 6.216], [2.368, 6.138, 13.74], [2.59, 4.858, 10.986], [7.687, 0.526, 10.191], [2.62, 2.232, 11.326], [3.49, 7.952, 6.677], [3.944, 9.765, 12.392], [8.659, 7.359, 11.515], [8.741, 1.636, 9.723], [7.813, 0.632, 13.51], [8.546, 9.016, 5.464], [10.047, 5.092, 12.423], [6.987, 0.029, 8.816], [0.841, 7.789, 7.321], [8.214, 6.169, 5.694], [1.482, 3.083, 6.09], [6.383, 8.541, 10.963], [4.52, 2.969, 14.051], [6.249, 7.796, 6.383], [5.566, 3.624, 7.339], [1.907, 5.24, 9.535], [4.238, 7.032, 10.923], [0.773, 0.742, 10.263], [2.477, 4.132, 6.858], [10.492, 2.224, 8.033], [4.536, 3.538, 15.546], [5.23, 0.007, 13.105], [4.15, 9.669, 10.776], [2.455, 10.372, 12.411], [5.664, 2.043, 7.651], [4.088, 3.887, 6.71], [4.992, 8.235, 8.71], [1.579, 1.011, 11.671], [6.736, 4.058, 6.29], [0.326, 5.526, 9.884], [9.41, 3.754, 6.107], [3.52, 0.441, 22.522], [8.848, 0.785, 20.283], [2.108, 5.698, 23.007], [9.842, 5.488, 20.532], [2.347, 9.158, 20.835], [8.729, 2.199, 24.486], [8.73, 9.195, 24.487], [5.082, 7.757, 18.712], [0.993, 0.448, 22.721], [6.244, 3.949, 22.722], [0.671, 9.199, 24.533], [6.342, 9.294, 19.225], [10.024, 0.447, 24.114], [7.596, 7.577, 18.846], [2.683, 10.252, 18.545], [2.109, 9.198, 23.007], [1.581, 3.631, 13.276], [8.73, 5.699, 24.489], [7.977, 0.052, 18.654], [8.469, 3.963, 20.369], [7.737, 4.518, 18.562], [4.687, 6.533, 14.822], [7.317, 5.75, 20.85], [3.946, 8.388, 13.225], [3.684, 7.454, 20.277], [6.243, 5.974, 18.793], [8.772, 7.442, 22.529], [3.479, 9.196, 24.48], [8.772, 0.443, 22.53], [0.67, 2.199, 24.534], [0.942, 9.244, 18.905], [10.493, 7.855, 19.966], [0.886, 5.974, 19.313], [6.245, 0.45, 22.721], [3.519, 3.945, 22.523], [0.991, 3.948, 22.719], [4.772, 7.448, 24.108], [2.315, 5.808, 20.875], [7.36, 9.199, 23.014], [2.107, 2.199, 23.006], [7.732, 9.246, 20.853], [5.918, 2.198, 24.535], [10.062, 5.997, 17.777], [4.654, 5.566, 20.002], [7.506, 2.231, 20.945], [4.772, 0.447, 24.107], [10.024, 3.947, 24.113], [8.511, 10.436, 16.678], [2.841, 2.105, 20.75], [0.994, 7.447, 22.72], [6.245, 7.449, 22.723], [3.201, 3.959, 20.026], [4.772, 3.948, 24.108], [5.919, 5.697, 24.536], [5.069, 0.409, 18.867], [2.834, 7.005, 15.569], [4.938, 9.169, 20.746], [7.359, 2.199, 23.013], [3.477, 2.196, 24.477], [3.479, 5.699, 24.478], [0.672, 5.697, 24.533], [10.024, 7.447, 24.112], [2.693, 1.092, 16.218], [8.708, 7.31, 20.492], [3.521, 7.444, 22.522], [1.525, 4.147, 19.034], [0.144, 0.16, 19.95], [8.769, 3.946, 22.53], [7.359, 5.699, 23.015], [5.919, 9.2, 24.534], [3.605, 0.233, 20.366], [10.415, 0.488, 15.289], [0.755, 7.083, 15.36], [3.819, 8.729, 16.14], [2.898, 5.359, 16.629], [9.431, 7.214, 16.3], [9.602, 10.272, 13.626], [8.523, 1.924, 16.574], [7.363, 7.048, 16.213], [4.006, 3.464, 18.233], [8.334, 4.31, 10.547], [0.61, 3.475, 15.582], [3.364, 1.896, 13.908], [10.003, 9.078, 17.403], [2.244, 7.464, 18.754], [6.147, 8.138, 15.101], [0.488, 1.254, 12.883], [9.299, 5.334, 15.354], [9.488, 2.589, 19.337], [8.629, 9.02, 15.055], [0.478, 5.168, 14.192], [1.478, 1.849, 14.792], [6.422, 9.866, 16.656], [4.196, 6.377, 12.78], [9.378, 3.716, 17.113], [4.029, 10.489, 17.052]]}, "structure_after_r2SCAN": {"cell_angstrom": [10.5, 10.5, 30.0], "elements": "O O O Si O O Si O O Si Si Si O O Si Si O Si O Si O Si Si Si O O Si O Si O O O Si Si O O Si O O Si O O Si O O O O O O O O O O Si O Si Si O O Si O O O O O O O O Si O O O O Hf Hf O O O O O O O O Hf Hf O O Hf O O O Hf O O O O Hf Hf O O O O Hf O Hf O O O Hf O Hf Hf O O O O O Hf Hf Hf O O O Hf Hf O O Hf O Hf O O O Hf O Hf O O O O Hf O Hf O O O O Zr Zr O O O O O O O O Ce O O O O Zr Zr O Zr Ce Zr", "tags": "011011110011110001000010000011011101011110111101000011001110011110001010212112212221211212111111112222111222212212111221122122111222221121122211111111111111111111111111", "positions_angstrom": [[9.99, 1.163, 5.662], [6.608, 1.251, 11.19], [4.065, 4.15, 12.792], [6.334, 0.602, 7.451], [10.23, 8.4, 9.642], [5.373, 5.44, 17.042], [4.099, 4.504, 16.823], [10.486, 8.988, 12.336], [8.33, 4.993, 8.154], [7.31, 4.896, 9.418], [10.307, 1.923, 9.593], [4.911, 8.359, 10.275], [8.584, 9.986, 11.031], [0.119, 3.165, 10.588], [10.016, 8.405, 8.042], [2.273, 7.023, 7.272], [2.165, 5.665, 6.373], [7.052, 7.156, 11.43], [5.89, 4.426, 8.738], [10.462, 2.546, 6.451], [2.137, 4.033, 8.443], [7.879, 7.685, 6.228], [2.619, 3.694, 12.05], [8.198, 4.75, 6.537], [9.816, 9.944, 7.541], [5.176, 10.099, 6.899], [4.969, 8.501, 7.121], [7.59, 0.715, 6.433], [6.392, 1.16, 12.801], [6.791, 6.225, 10.14], [8.616, 7.689, 7.666], [5.906, 2.527, 13.513], [9.895, 4.603, 10.853], [9.555, 8.65, 11.078], [2.608, 6.528, 8.796], [6.32, 6.71, 12.796], [9.007, 10.452, 6.216], [2.332, 6.233, 13.709], [2.53, 4.901, 10.962], [7.672, 0.549, 10.191], [2.608, 2.282, 11.279], [3.49, 7.952, 6.677], [3.928, 9.822, 12.342], [8.639, 7.4, 11.54], [8.732, 1.648, 9.714], [7.763, 0.73, 13.503], [8.546, 9.016, 5.464], [10.053, 5.167, 12.34], [6.987, 0.029, 8.816], [0.841, 7.789, 7.321], [8.214, 6.169, 5.694], [1.482, 3.083, 6.09], [6.384, 8.562, 10.95], [4.447, 3.02, 14.003], [6.249, 7.796, 6.383], [5.566, 3.624, 7.339], [1.872, 5.252, 9.506], [4.225, 7.06, 10.925], [0.781, 0.756, 10.21], [2.477, 4.132, 6.858], [10.492, 2.224, 8.033], [4.449, 3.624, 15.479], [5.206, 0.067, 13.072], [4.163, 9.712, 10.734], [2.435, 10.404, 12.345], [5.664, 2.043, 7.651], [4.088, 3.887, 6.71], [4.992, 8.235, 8.71], [1.575, 1.053, 11.615], [6.736, 4.058, 6.29], [0.281, 5.528, 9.795], [9.41, 3.754, 6.107], [3.374, 0.66, 22.339], [8.703, 0.977, 20.114], [1.961, 5.916, 22.824], [9.7, 5.688, 20.34], [2.204, 9.372, 20.646], [8.582, 2.418, 24.303], [8.584, 9.414, 24.304], [4.953, 7.962, 18.528], [0.846, 0.667, 22.538], [6.097, 4.168, 22.539], [0.524, 9.417, 24.35], [6.219, 9.496, 19.059], [9.878, 0.666, 23.931], [7.479, 7.794, 18.682], [2.568, 10.434, 18.383], [1.962, 9.416, 22.824], [1.537, 3.709, 13.239], [8.583, 5.918, 24.306], [7.838, 0.267, 18.464], [8.335, 4.163, 20.199], [7.609, 4.72, 18.388], [4.608, 6.69, 14.808], [7.176, 5.961, 20.657], [3.949, 8.454, 13.179], [3.541, 7.669, 20.093], [6.116, 6.188, 18.649], [8.625, 7.661, 22.346], [3.332, 9.414, 24.297], [8.626, 0.662, 22.347], [0.523, 2.417, 24.351], [0.811, 9.45, 18.753], [10.375, 8.052, 19.803], [0.759, 6.168, 19.142], [6.098, 0.669, 22.538], [3.372, 4.164, 22.34], [0.844, 4.166, 22.536], [4.625, 7.666, 23.925], [2.174, 6.044, 20.696], [7.214, 9.418, 22.831], [1.96, 2.418, 22.823], [7.612, 9.477, 20.666], [5.771, 2.417, 24.352], [9.919, 6.163, 17.615], [4.515, 5.786, 19.839], [7.371, 2.437, 20.761], [4.625, 0.666, 23.924], [9.878, 4.166, 23.93], [8.399, 10.638, 16.51], [2.692, 2.307, 20.585], [0.847, 7.666, 22.537], [6.098, 7.668, 22.54], [3.064, 4.163, 19.893], [4.625, 4.166, 23.924], [5.772, 5.916, 24.352], [4.95, 0.618, 18.685], [2.738, 7.17, 15.532], [4.804, 9.378, 20.564], [7.212, 2.418, 22.83], [3.33, 2.415, 24.294], [3.332, 5.918, 24.295], [0.525, 5.915, 24.35], [9.877, 7.666, 23.93], [2.519, 1.354, 16.184], [8.588, 7.514, 20.321], [3.374, 7.662, 22.339], [1.412, 4.35, 18.875], [0.002, 0.388, 19.757], [8.622, 4.165, 22.347], [7.213, 5.917, 22.832], [5.772, 9.419, 24.352], [3.472, 0.449, 20.191], [10.304, 0.651, 15.183], [0.686, 7.235, 15.27], [3.678, 8.957, 15.989], [2.809, 5.479, 16.531], [9.31, 7.401, 16.134], [9.563, 10.357, 13.518], [8.402, 2.114, 16.401], [7.235, 7.232, 16.098], [3.908, 3.595, 18.15], [8.315, 4.296, 10.544], [0.474, 3.656, 15.501], [3.297, 1.944, 13.852], [9.882, 9.27, 17.259], [2.112, 7.662, 18.537], [6.021, 8.337, 14.976], [0.469, 1.317, 12.793], [9.193, 5.533, 15.187], [9.348, 2.808, 19.152], [8.578, 9.127, 14.915], [0.434, 5.305, 14.126], [1.358, 2.017, 14.73], [6.314, 10.058, 16.442], [4.17, 6.412, 12.784], [9.21, 3.934, 16.967], [3.902, 10.716, 16.909]]}, "run_times": ["melt and quench of 2 cells with the learned potential PET-MAD, 64 runs (168 atoms): 2,177 to 7,781 s each on 4 vCPUs (AMD EPYC, Intel Xeon).", "r²SCAN relaxation, 128 runs (168 atoms): 385 to 3,536 s each on 16 vCPUs (AMD EPYC, Intel Xeon).", "HSE06 single point, 4 runs (168 atoms): 550 to 2,776 s each on 16 vCPUs (AMD EPYC, Intel Xeon)."]}